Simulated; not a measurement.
{"series": "Responses to fields and strains: Hf0.5Zr0.5O2 with 1 X on cation sites and 1 anion vacancy, in a cell of 32 formula units, as a (111) film at 0% strain", "what_changes": "the element X", "about": "These values are gathered from the members' own records, and the series may have further members that aren't given here. A pair of members is compared in the methods that have both. The methods disagree on it if two put it in opposite orders, each by more than any stated margin, and it's otherwise too close to tell if one is within that margin. Signs are counted likewise. A percentage is null where the mean size is within the margin. Agreement between methods doesn't show that they're right.", "quantities": [{"quantity": "the polar phase's static permittivity normal to the film", "methods_and_checks": ["DFT, for one domain at 0 K, from structures that the learned potential PET-MAD proposed. Each functional has its own relaxations. Against measurements, the static permittivity of stress-free cells in r²SCAN+rVV10 had errors of −31 to +145% (8 values) in HfO2 and its alloys and −11 to +27% (6 values) in ZrO2 and its alloys."], "agreement": {"margin": 0.2, "all methods": {"on_each_pair's_order": {"agree": 0, "disagree": 0, "too_close_to_tell": 15}}, "r²SCAN against r²SCAN+rVV10": {"on_each_pair's_order": {"agree": 1, "disagree": 0, "too_close_to_tell": 14}, "mean_difference": 0.733, "mean_absolute_difference_as_percent_of_the_mean_size": 3.2}, "PBEsol against r²SCAN+rVV10": {"on_each_pair's_order": {"agree": 2, "disagree": 0, "too_close_to_tell": 13}, "mean_difference": 1.33, "mean_absolute_difference_as_percent_of_the_mean_size": 5.7}, "LDA against r²SCAN+rVV10": {"on_each_pair's_order": {"agree": 0, "disagree": 0, "too_close_to_tell": 15}, "mean_difference": -0.0833, "mean_absolute_difference_as_percent_of_the_mean_size": 0.4}}}, {"quantity": "the polar phase's e33, in C/m²", "methods_and_checks": ["DFT, for one domain at 0 K, from structures that the learned potential PET-MAD proposed. Each functional has its own relaxations. Signs are for an axis along the polarisation, as counted from the fluorite structure. This quantity wasn't checked against measurements in HfO2 or ZrO2."], "agreement": {"margin": 0.015, "all methods": {"on_each_pair's_order": {"agree": 12, "disagree": 1, "too_close_to_tell": 2}}, "r²SCAN against r²SCAN+rVV10": {"on_each_pair's_order": {"agree": 12, "disagree": 0, "too_close_to_tell": 3}, "mean_difference": 0.163, "mean_absolute_difference_as_percent_of_the_mean_size": 11.4}, "PBEsol against r²SCAN+rVV10": {"on_each_pair's_order": {"agree": 13, "disagree": 0, "too_close_to_tell": 2}, "mean_difference": 0.0817, "mean_absolute_difference_as_percent_of_the_mean_size": 5.7}, "LDA against r²SCAN+rVV10": {"on_each_pair's_order": {"agree": 13, "disagree": 0, "too_close_to_tell": 2}, "mean_difference": -0.125, "mean_absolute_difference_as_percent_of_the_mean_size": 8.7}}}, {"quantity": "the polar phase's d33 with its plane clamped, in pm/V", "methods_and_checks": ["DFT, for one domain at 0 K, from structures that the learned potential PET-MAD proposed. Each functional has its own relaxations. Signs are for an axis along the polarisation, as counted from the fluorite structure. This quantity wasn't checked against measurements in HfO2 or ZrO2."], "agreement": {"margin": 0.05, "all methods": {"on_each_pair's_order": {"agree": 13, "disagree": 0, "too_close_to_tell": 2}}, "r²SCAN against r²SCAN+rVV10": {"on_each_pair's_order": {"agree": 14, "disagree": 0, "too_close_to_tell": 1}, "mean_difference": -0.273, "mean_absolute_difference_as_percent_of_the_mean_size": 12.7}, "PBEsol against r²SCAN+rVV10": {"on_each_pair's_order": {"agree": 14, "disagree": 0, "too_close_to_tell": 1}, "mean_difference": 0.0783, "mean_absolute_difference_as_percent_of_the_mean_size": 3.6}, "LDA against r²SCAN+rVV10": {"on_each_pair's_order": {"agree": 13, "disagree": 0, "too_close_to_tell": 2}, "mean_difference": 0.453, "mean_absolute_difference_as_percent_of_the_mean_size": 21.1}}}, {"quantity": "the tetragonal phase's static permittivity normal to the film, with its fourfold axis at about 55° to the film's normal", "methods_and_checks": ["DFT, for one domain at 0 K, from structures that the learned potential PET-MAD proposed. Each functional has its own relaxations. Against measurements, the static permittivity of stress-free cells in r²SCAN+rVV10 had errors of −31 to +145% (8 values) in HfO2 and its alloys and −11 to +27% (6 values) in ZrO2 and its alloys."], "agreement": {"margin": 0.5, "all methods": {"on_each_pair's_order": {"agree": 13, "disagree": 2}}, "r²SCAN against r²SCAN+rVV10": {"on_each_pair's_order": {"agree": 14, "disagree": 1}, "mean_difference": 6.15, "mean_absolute_difference_as_percent_of_the_mean_size": 25.4}, "PBEsol against r²SCAN+rVV10": {"on_each_pair's_order": {"agree": 15, "disagree": 0}, "mean_difference": 2.7, "mean_absolute_difference_as_percent_of_the_mean_size": 8.6}, "LDA against r²SCAN+rVV10": {"on_each_pair's_order": {"agree": 14, "disagree": 1}, "mean_difference": -12.6, "mean_absolute_difference_as_percent_of_the_mean_size": 23.2}}}, {"quantity": "the monoclinic phase's static permittivity normal to the film, with its long axis (when stress-free) at about 55° to the film's normal, its twofold axis at about 55° to the film's normal and the normal within its acute angle"}]}